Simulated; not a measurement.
{"formula": "KCuHgF6", "space_group": "P312", "property": "magnetic ground state among collinear orders", "method": {"name": "r²SCAN", "program": "dft", "known_error": "On insulators without a U in our tests, it told rightly whether a magnet has a net moment or is an antiferromagnet in 124 of 135, missed measured ordered moments by 0.4 μB on average, and gave an order to 9 of 22 that really have none. Its competing phases and elements may have used any of our builds. Put on one zero, their energies agreed within 0.13 meV per atom in nine of ten, but about one magnetic run in fifty ended in another state."}, "notes": ["The moments are spins alone, and a site's is that within a sphere whose radius is about 0.4 of its atom's shortest bond.", "The values with spin–orbit coupling rest on a further run, with no atom moved and the spins started along c. All the others leave it out."], "caution": "Some of these results are doubtful; see the notes after them.", "structure": {"cell": {"a": 5.67, "c": 5.396}, "sites": [["K", "1a", 0, 0, 0], ["Cu", "1d", "1/3", "2/3", 0.5], ["Hg", "1f", "2/3", "1/3", 0.5], ["F", "6l", 0.053, 0.3963, 0.3012]], "relaxed_in": "r²SCAN", "starting_structure": "a calculated one from the Alexandria database"}, "values": {"magnetic_order": "ferromagnetic", "kind_of_order_is_decided_in_this_method": false, "net_moment_μB_per_formula_unit": 2.0, "magnetisation_T": 0.16, "site_moments_μB": {"Cu": 1.21, "F": 0.13}, "with_spin_orbit": {"sizes_of_spin_moments_μB": {"Cu": 1.21}, "net_spin_moment_μB_per_formula_unit": 2.0}, "without_it_on_the_same_k_points": {"sizes_of_spin_moments_μB": {"Cu": 1.21}, "net_spin_moment_μB_per_formula_unit": 2.0}, "list_of_orders": [{"order": "spins opposed in none of the Cu–Cu pairs at 5.40 Å and 2/3 at 5.67 Å", "energy_meV_per_magnetic_atom": -0.2}, {"order": "spins opposed in all of the Cu–Cu pairs at 5.40 Å and 2/3 at 5.67 Å", "energy_meV_per_magnetic_atom": -0.2}, {"order": "spins opposed in all of the Cu–Cu pairs at 5.40 Å and none at 5.67 Å", "energy_meV_per_magnetic_atom": -0.1}, {"order": "parallel spins", "energy_meV_per_magnetic_atom": 0}]}, "ground_state": {"method": "r²SCAN", "program": "dft", "energy_above_hull_meV_per_atom": 21}, "notes_on_the_results": {"notes": ["By their coarse meshes of k-points, the list's energies can be several meV off.", "The lowest orders that were compared lie within 1 meV per magnetic atom of each other, so in this method the crystal would order only below about 10 K, if at all, unless other pairs of spins couple more strongly.", "The magnetic order is undecided, since the lowest states are too close to rank with confidence. One of them has opposed spins and no net moment, and the values are for another.", "No state is clearly lower than this one, of those found from five collinear starts. The list's distances and energies, per Cu, are from rougher runs with fewer k-points, on the structure relaxed from parallel spins. With the full k-points, and relaxed only where that promised a gain, the best other state lies 0.2 meV per Cu lower. That is so slight that parallel spins are shown by convention. The gap depends on the order: in r²SCAN and on the same k-points, another state, with opposed spins and no net moment, has a gap that is 0.09 eV wider. The list leaves out the state without moments, which lies at +1186.", "Without a U, the gap in r²SCAN of a compound with moments on an open d shell can be several times too narrow."]}}